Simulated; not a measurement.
{"formula": "HgMn3Cl8", "space_group": "R-3m", "property": "Bader charges", "method": {"name": "r²SCAN+U+rVV10 (U = 1.7 eV on Mn), with Bader's analysis of the density", "program": "our DFT code", "known_error": "In our tests on over 100 crystals, our DFT code's and VASP's mean charges of an element differed by 0.01 e in the median, and by about 0.3 e at most, in perchlorates, where our DFT code's match a calculation with all the electrons."}, "notes": ["Sites are numbered by element in the order of the structure's list, and are given only where an element's atoms differ by 0.05 e or more.", "A Bader charge is not an oxidation state: in a salt it's usually smaller, and in an alloy it also counts how the atoms share the space.", "Our own script averages the atoms' charges, and gives any maximum of the density on a bond between two like atoms of a non-metal or metalloid to those atoms.", "The values leave out spin–orbit coupling.", "The remaining notes are on the crystal's structure and ground state.", "In our tests on five chlorides and bromides, the gap in r²SCAN with a U was up to 1.5 eV too narrow.", "r²SCAN+U+rVV10 can choose the wrong magnetic order, or give one to a crystal that really has none."], "caution": "The crystal's structure or ground state is in some doubt; see the notes after the results.", "values": {"mean_charges_e": {"Hg": 0.95, "Mn": 1.45, "Cl": -0.66}, "charges_of_unlike_sites_e": {"Cl1": -0.73, "Cl2": -0.64}, "mean_basin_volumes_Å3": {"Hg": 19.2, "Mn": 11.4, "Cl": 28.5}}, "structure": {"cell": {"a": 7.497, "c": 17.432}, "sites": [["Hg", "3a", 0, 0, 0], ["Mn", "9e", 0.5, 0, 0], ["Cl", "6c", 0, 0, 0.2538], ["Cl", "18h", 0.1595, 0.8405, 0.5855]], "relaxed_in": "r²SCAN+U+rVV10 (U = 1.7 eV on Mn)", "starting_structure": "a calculated one from the Alexandria database"}, "ground_state": {"method": "r²SCAN+U+rVV10", "program": "our DFT code", "energy_above_hull_meV_per_atom": 15, "magnetic_order": "antiferromagnetic", "kind_of_order_is_decided_in_this_method": false}, "notes_on_the_results": {"notes": ["The remaining notes are on the crystal's structure and ground state.", "The crystal's relaxation began in space group C2/m with 12 atoms in the primitive cell, and ended within 0.03 Å of the higher symmetry of space group R-3m.", "The magnetic order is undecided, since the lowest states are too close to rank with confidence.", "The gap depends on the order: in r²SCAN+U+rVV10 and on the same k-points, another state, with a net moment of 15.0 μB per formula unit, has a gap that is 0.09 eV narrower."]}, "run_times": {"this_property": ["Our DFT code, r²SCAN+U+rVV10 single point with Bader charges (24 atoms, 98 k-points, spin-polarised): 42 s on 16 vCPUs (Intel Xeon)."]}}